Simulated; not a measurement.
{"reaction": "SiH3(hfac) → SiH3 + hfac", "what": "Loss of hfac from (hexafluoroacetylacetonato)silane as a radical, in the gas", "ligands": {"hfac": "hexafluoroacetylacetonato"}, "about": "Each species is calculated as one uncharged molecule in vacuum, in its lowest form found, whatever its form in a real solid, liquid or vapour. Molecules are chosen to fill series, and some have never been made.", "series": ["Loss of X from SiH3X as a radical, in the gas", "Loss of hfac from Si(hfac)Z3 as a radical, in the gas"], "method": {"program": "The DFT code, in Gaussian basis sets, with all electrons and scalar relativity (X2C).", "structures": "Shapes, conformers and spins were searched with the learned potential OrbMol-v2. The lowest few of each spin were then relaxed in PBE0-D3(BJ), which also gave the harmonic vibrations. That used x2c-TZVPPall on C and H, and the energies' basis on other atoms.", "energies": "Single points on those structures, each with a search for lower electronic states, in x2c-TZVPPall (quadruple zeta from K on) with added diffuse functions, and with no counterpoise correction. Open shells are unrestricted, and so is a singlet where that lowers it. Each species has the spin that is lowest in ωB97M-V, which is the main method. ωB97M(2) is a double hybrid.", "CCSD(T)": "On restricted Hartree–Fock orbitals, in x2c-TZVPPall, plus MP2's change on going to x2c-QZVPPall with added diffuse functions. Hf to Hg instead have cc-pwCVTZ-PP and cc-pwCVQZ-PP, with core potentials. The valence is correlated, with any shells just under it, and the rest is frozen. It isn't extrapolated to a complete basis.", "thermal_terms": "An ideal gas at 1 bar, of rigid rotors with PBE0-D3(BJ)'s unscaled harmonic vibrations. The entropy of modes under about 100 cm⁻¹ is damped by Grimme's formula. Only one conformer counts, so entropies and free energies of floppy molecules are rough. All the methods share these terms, and the spin–orbit shift.", "charges_and_bond_orders": "Intrinsic charges and spin populations come from the DFT code's own form of intrinsic atomic orbitals, and bond orders are Wiberg–Mayer indices in similar orbitals.", "spin_orbit_coupling": "Only degenerate radicals' first-order lowering is counted, from their PBE0 orbitals, or for a free atom from the DFT code's built-in PBE atom."}, "check_against_measurements": "This reaction counts as unchecked, as the check had too few cases like it. On 36 measured main-group bond enthalpies (nearly all to H, halogens or alkyls, and none of them to Ga or In), ωB97M-V is off by a mean of 10 kJ/mol (3.1%), and passes the marks that were set beforehand.", "check_of_the_search": "Of 139 random reactions that were searched again, with 2.5 times the effort and other random starts, 0 of 263 species and 2 of 32 saddles came out over 4 kJ/mol lower. The largest fall in a barrier was 41 kJ/mol (13%). The reaction enthalpies moved by a mean of 0.1 kJ/mol (0.04%). That leaves out 1 whose repeat hadn't ended.", "products_less_reactants": {"enthalpy_at_298_K_kJ_per_mol": {"ωB97M-V": 408.9, "PBE0-D3(BJ)": 386.6, "r²SCAN-D4": 378.2, "ωB97M(2)": 408.6, "CCSD(T)": 404.7}, "agreement": "The 5 values agree on its sign. They span 31 kJ/mol, or 8% of ωB97M-V's.", "its_parts_kJ_per_mol": {"ωB97M-V electronic energy": 426.3, "spin–orbit shift": 0.0, "PBE0-D3(BJ) zero-point energy": -22.2, "heating to 298 K": 4.8}, "PBE0-D3(BJ)_entropy_at_298_K_J_per_mol_K": 180, "ωB97M-V_Gibbs_energy_at_1_bar_kJ_per_mol": {"298 K": 355, "500 K": 317, "700 K": 280}, "D3(BJ)_dispersion's_part_of_PBE0's_value_kJ_per_mol": 9.8}, "the_broken_bond_in_PBE0-D3(BJ)": {"ligand": "hfac", "binds": "by 1 of its 2 possible donor atoms", "distances_Å": {"Si–O": [1.696, 2.67]}, "sum_of_those_bonds'_orders": 0.72, "relaxed_force_constant_N_per_m": 324, "ligand's_intrinsic_charge_e": -0.51, "ligand's_Bader_charge_e": -0.87, "electronic_energy_to_part_the_unrelaxed_fragments_kJ_per_mol": 444, "their_relaxation_afterwards_kJ_per_mol": {"the rest": -1, "the ligand": -40}}, "ceilings_on_the_rate": {"method": "A rough ceiling, as no path was searched: the equilibrium constant, times the rate at which the two products would rejoin if every collision of hard spheres 5 Å across did so, and at most kT/h. A barrier to rejoining, a change of spin or the need to line up makes the real rate lower, perhaps by powers of ten. It's the forward rate alone, in the high-pressure limit, so a small molecule at a reactor's pressure can be far slower, and a surface far faster. The rates aren't checked against measurements, and an error of 10 kJ/mol changes one 8-fold at 300 °C. The methods share their entropies, whose error can be tenfold too, and isn't in the spread.", "200 °C": {"log10_of_the_rate_per_s": {"ωB97M-V": -25.7, "PBE0-D3(BJ)": -23.3, "r²SCAN-D4": -22.3, "ωB97M(2)": -25.7, "CCSD(T)": -25.3}, "spread_across_methods_in_powers_of_ten": 3.4, "in_ωB97M-V": {"set_by": "the products' parting", "ΔH_kJ_per_mol": 409, "log10_of_the_prefactor_of_exp(−ΔH/RT)_per_s": 19.4}}, "300 °C": {"log10_of_the_rate_per_s": {"ωB97M-V": -17.9, "PBE0-D3(BJ)": -15.8, "r²SCAN-D4": -15.0, "ωB97M(2)": -17.8, "CCSD(T)": -17.5}, "spread_across_methods_in_powers_of_ten": 2.8, "in_ωB97M-V": {"set_by": "the products' parting", "ΔH_kJ_per_mol": 408, "log10_of_the_prefactor_of_exp(−ΔH/RT)_per_s": 19.4}}, "400 °C": {"log10_of_the_rate_per_s": {"ωB97M-V": -12.3, "PBE0-D3(BJ)": -10.6, "r²SCAN-D4": -9.9, "ωB97M(2)": -12.3, "CCSD(T)": -12.0}, "spread_across_methods_in_powers_of_ten": 2.4, "in_ωB97M-V": {"set_by": "the products' parting", "ΔH_kJ_per_mol": 408, "log10_of_the_prefactor_of_exp(−ΔH/RT)_per_s": 19.3}}}, "species": [{"species": "SiH3(hfac)", "name": "(hexafluoroacetylacetonato)silane", "formula": "C5H4F6O2Si", "spin": "singlet", "starts_relaxed": {"by the learned potential": 32, "by DFT, until clearly higher": 4}, "in_PBE0-D3(BJ)": {"bonds_to_the_centre": [{"ligand": "H", "count": 3, "distances_Å": {"Si–H": 1.476}, "bond_order": 0.94, "relaxed_force_constant_N_per_m": 293, "ligand's_intrinsic_charge_e": -0.13}, {"ligand": "hfac", "count": 1, "binds": "by 1 of its 2 possible donor atoms", "distances_Å": {"Si–O": [1.696, 2.67]}, "sum_of_those_bonds'_orders": 0.72, "relaxed_force_constant_N_per_m": 324, "ligand's_intrinsic_charge_e": -0.51}], "angles_degrees": {"H–Si–H": [109, 116], "H–Si–O": [100, 110, 111]}, "centre's_charge_e": {"intrinsic": 0.9, "Bader": 2.86}, "dipole_moment_D": 0.81, "highest_filled_level_eV": -8.46, "orbital_gap_eV": 5.5, "zero_point_energy_kJ_per_mol": 244.7, "entropy_at_298_K_J_per_mol_K": 498, "strongest_harmonic_infrared_bands_[cm⁻¹,km/mol]": [[963, 271], [1178, 346], [1243, 549], [1295, 530], [1670, 304]], "atoms_Å": "Si 0.000 0.000 0.000; H 1.223 0.414 -0.714; H -0.853 -0.964 -0.712; H -0.797 1.205 0.330; F 3.479 -4.402 0.806; C 3.454 -3.385 -0.064; F 4.637 -2.762 0.005; F 3.306 -3.874 -1.280; C 2.318 -2.400 0.300; O 1.443 -2.189 -0.507; C 2.409 -1.830 1.623; C 1.461 -1.018 2.131; C 1.545 -0.549 3.579; F 2.624 -1.021 4.200; F 1.592 0.784 3.626; F 0.469 -0.947 4.256; O 0.386 -0.550 1.557; H 3.234 -2.112 2.259"}}, {"species": "SiH3", "name": "silyl radical", "formula": "H3Si", "spin": "doublet", "⟨S²⟩_in_ωB97M-V": 0.751, "starts_relaxed": {"by the learned potential": 16, "by DFT, until clearly higher": 3}, "in_PBE0-D3(BJ)": {"bonds_to_the_centre": [{"ligand": "H", "count": 3, "distances_Å": {"Si–H": 1.485}, "bond_order": 0.98, "relaxed_force_constant_N_per_m": 282, "ligand's_intrinsic_charge_e": -0.1}], "angles_degrees": {"H–Si–H": [111]}, "centre's_charge_e": {"intrinsic": 0.3, "Bader": 2.0}, "centre's_intrinsic_spin_population": 1.01, "dipole_moment_D": 0.01, "highest_filled_level_eV": -6.4, "orbital_gap_eV": 3.84, "zero_point_energy_kJ_per_mol": 55.4, "entropy_at_298_K_J_per_mol_K": 217, "strongest_harmonic_infrared_bands_[cm⁻¹,km/mol]": [[746, 54], [925, 114], [2195, 7], [2235, 209]], "atoms_Å": "Si 0.000 0.000 0.000; H 1.078 -0.775 -0.666; H 0.330 1.447 0.047; H -0.283 -0.531 1.358"}}, {"species": "hfac", "name": "the neutral radical of the hexafluoroacetylacetonato ligand", "formula": "C5HF6O2", "smiles": "[O]C(=CC(=O)C(F)(F)F)C(F)(F)F", "spin": "doublet", "⟨S²⟩_in_ωB97M-V": 0.775}], "run_times": ["search over shapes, conformers and spins, with the learned potential OrbMol-v2, 3 runs (4 to 18 atoms): 11 to 80 s each on 4 vCPUs (AMD EPYC).", "PBE0-D3(BJ) relaxations and vibrations, in the DFT code, 2 runs (14 to 18 atoms): 222 to 292 s each on 8 vCPUs (AMD EPYC).", "single points in four functionals, with PBE0's charges and bond orders, in the DFT code, 2 runs (14 to 18 atoms): 73 to 132 s each on 8 vCPUs (AMD EPYC).", "PBE0-D3(BJ) relaxations and vibrations, in the DFT code (4 atoms): 10 s on 4 vCPUs (AMD EPYC).", "single points in four functionals, with PBE0's charges and bond orders, in the DFT code (4 atoms): 11 s on 4 vCPUs (AMD EPYC).", "CCSD(T) in a triple-zeta basis, and MP2 in a quadruple-zeta one, in the DFT code (18 atoms): 38 s on one H200.", "CCSD(T) in a triple-zeta basis, and MP2 in a quadruple-zeta one, in the DFT code (4 atoms): 4 s on 4 vCPUs (AMD EPYC).", "CCSD(T) in a triple-zeta basis, and MP2 in a quadruple-zeta one, in the DFT code (14 atoms): 47 s on one H100.", "PBE0-D3(BJ) single points of the two unrelaxed fragments, in the DFT code (14 atoms): 22 s on 8 vCPUs (AMD EPYC)."]}